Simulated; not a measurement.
{"formula": "GaN", "space_group": "P6_3mc", "property": "an insulator's quasiparticle gap, as photoemission measures it", "method": {"name": "a repeat of G₀W₀, starting from the crystal as relaxed in r²SCAN", "program": "VASP 6.6.1", "settings": {"start": "r²SCAN"}, "as_run": ["G₀W₀ was repeated only on a coarser k-mesh and with the smaller bases, with no estimate of the repeat's own error. The corrections for finer meshes and for the largest basis are our DFT code's in both results, and are unchecked."], "by_quantity": ["band gap, least direct gap: G₀W₀ from r²SCAN"], "the_first_calculation_in_general": "One step of many-body perturbation theory corrects a starting functional's band edges for screened exchange and correlation. Excitons, phonons and spin–orbit coupling, which usually lower absorption edges, are left out. Started from r²SCAN it averaged 0.1 eV above 24 simple solids' measured gaps, and started from HSE06 0.3, scattering by 0.2. From r²SCAN, shallow filled d levels left gaps too narrow, by 1.4 eV in CuCl and 0.5 in ZnO, probably partly because our basis is incomplete. Our DFT code calculates the quasiparticle levels. Our own scripts extrapolate them in plane waves and k-points, interpolate the corrections onto the crystal's denser bands, and for heavy atoms may estimate spin–orbit coupling from its effect in r²SCAN."}, "notes": ["VASP repeated G₀W₀ from r²SCAN on the ground state's structure, with its own PAW files, on 75 k-points. VASP also repeated the runs that extrapolate the basis, up to a cutoff of 260 eV in the screening, on a coarse mesh. The corrections for finer meshes and higher cutoffs are our DFT code's."], "caution": "Some of these results are doubtful; see the notes after them.", "values": {"band_gap_by_G₀W₀_from_r²SCAN_in_eV": 3.52, "least_direct_gap_by_G₀W₀_from_r²SCAN_in_eV": 3.52, "excess_of_the_least_direct_gap_over_the_band_gap_by_G₀W₀_from_r²SCAN_in_eV": 0}, "structure": {"cell": {"a": 3.183, "c": 5.183}, "sites": [["Ga", "2b", "1/3", "2/3", 0], ["N", "2b", "1/3", "2/3", 0.3769]], "relaxed_in": "r²SCAN", "starting_structure": "a calculated one from the Materials Project"}, "notes_on_the_results": {"notes": ["Band gap by G₀W₀: 3.52 eV with VASP's runs in place of those of our DFT code, against 3.50 from our DFT code alone.", "G₀W₀ was repeated only on a coarser k-mesh and with the smaller bases, with no estimate of the repeat's own error. The corrections for finer meshes and for the largest basis are our DFT code's in both results, and are unchecked."]}, "run_times": {"this_calculation": ["VASP, G₀W₀@r²SCAN quasiparticle energies with their ground state, 4 runs (4 atoms): from 66 s (18 k-points, 128 bands, 100 eV screening cutoff) to 3.5 min (18 k-points, 464 bands, 260 eV screening cutoff) on 16 vCPUs (Intel Xeon), summing to 9.6 min."]}}